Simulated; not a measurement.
{"formula": "Rb2NaAl6F21", "space_group": "C2", "property": "point defect", "of": {"defect": "F vacancy", "site": ["F", "4c", 0.1401, 0.7172, 0.12]}, "method": {"name": "r²SCAN supercell at one k-point, searched from several starting structures in PBEsol, corrected for its size, and set against HSE06's band edges", "program": "VASP 6.6.1, with our DFT code for the band edges and the permittivity, and pydefect 0.10.1 for the correction", "known_error": "Seven anion vacancies' levels were 0.6 eV from measured ones on average; formation energies were 0.5 eV off for Schottky and Frenkel pairs, nearly all in halides, and a like calculation of neutral oxygen vacancies was 0.8 eV off."}, "notes": ["The remaining notes are on the crystal's structure and ground state.", "The gap of a halide in r²SCAN is typically 25 to 35% too narrow, by our tests."], "caution": "Some of these results are doubtful; see the notes after them.", "structure": {"cell": {"a": 12.044, "b": 6.976, "c": 10.148, "beta": 113.19}, "sites": [["Rb", "4c", 0.1369, 0, 0.9066], ["Na", "2a", 0, 0.4787, 0], ["Al", "4c", 0.0635, 0.4653, 0.6909], ["Al", "4c", 0.1867, 0.7162, 0.3069], ["Al", "4c", 0.1867, 0.2156, 0.3099], ["F", "2b", 0, 0.5127, 0.5], ["F", "4c", 0.0347, 0.6492, 0.2863], ["F", "4c", 0.0525, 0.2841, 0.3395], ["F", "4c", 0.1076, 0.224, 0.1252], ["F", "4c", 0.1231, 0.4226, 0.8757], ["F", "4c", 0.1454, 0.9649, 0.3118], ["F", "4c", 0.1401, 0.7172, 0.12], ["F", "4c", 0.1603, 0.2835, 0.6642], ["F", "4c", 0.1754, 0.6498, 0.7119], ["F", "4c", 0.2305, 0.7047, 0.4989], ["F", "4c", 0.2308, 0.4658, 0.3133]], "relaxed_in": "r²SCAN", "starting_structure": "a calculated one from the Open Quantum Materials Database"}, "values": {"host_band_gap_eV": 9.56, "stable_charges": [1, 0, -1], "transition_levels": [{"charges": "+1/0", "above_valence_band_eV": 7.29, "below_conduction_band_eV": 2.28}, {"charges": "0/-1", "above_valence_band_eV": 8.39, "below_conduction_band_eV": 1.17}], "formation_energy_with_fermi_level_at_valence_band_top_eV": {"+1": -5.45, "0": 1.83, "-1": 10.22}, "formation_energy_with_fermi_level_in_mid_gap_eV": -0.67, "growth_for_these_energies": {"favours_the_defect": "most", "chemical_potentials_from_elements_at_0_K_eV": {"F": -5.16}, "in_equilibrium_with": ["elemental Al", "solid AlF₃ from the Materials Project"]}, "opposite_growth": {"chemical_potentials_from_elements_at_0_K_eV": {"F": -1.09}, "in_equilibrium_with": ["F₂ gas at 1000 K and 1 bar"], "adds_to_formation_energy_eV": 4.07}, "unpaired_electrons": {"+1": 0, "0": 1, "-1": 0}, "capture_of_a_carrier": {"charge_before": 0, "captures": "hole", "zero_phonon_line_eV": 7.28, "relaxation_energy_eV": 2.46, "mean_phonon_energy_meV": 55, "huang_rhys_factor": 44.7, "classical_barrier_to_nonradiative_capture_eV": 2.37, "emission_peak_if_radiative_eV": 4.83, "emission_width_at_300_K_eV": 0.98}}, "ground_state": {"method": "r²SCAN", "program": "our DFT code", "energy_above_hull_meV_per_atom": 1, "magnetic_order": "none"}, "notes_on_the_results": {"notes": ["By its imaginary polar vibration the perfect crystal would distort at 0 K, and these numbers are for the undistorted form.", "Charges from +1 to −1 were calculated, in a supercell of 90 atoms whose images lie 10.1 Å apart. There, at one mean-value k-point, away from Γ, VASP relaxed seven defect structures with PBEsol, and then, with r²SCAN, the best at each charge that the defect held. A relaxation stops, often at its first step in the second functional, once it is predicted to gain under 4 meV more in the first or 8 meV in the second, and that gain is counted. One that runs out of steps may have up to 50 meV left. The size correction (after Kumagai and Oba) uses a static permittivity taken as 4.8 to 11.7 by axis. In our DFT code's perturbation theory with r²SCAN a polar vibration is imaginary, at 25i cm⁻¹, so the crystal has no static permittivity of its own, and that vibration is taken as real and very soft. Of three sites it is on the one that is lowest at a charge of +1, by 0.36 and 0.50 eV in PBEsol. Its other charges were started only there, and on another site its levels may differ. Of the eleven sites that F has, only three were calculated.", "Aligned by the mean electrostatic potential, HSE06's valence-band top lies 1.14 eV below r²SCAN's, and its conduction-band bottom 0.19 eV above r²SCAN's, whose gap is 8.24 eV with the supercell's settings. Unless it is said below, a deep level stays put while those edges move, so its depth changes by that edge's shift.", "At a charge of +1, its nearest Al (at first 1.75 Å away) moves about 0.3 Å outwards. At a charge of 0, with one unpaired electron and 44% of the atoms' spin on one Al, its nearest Al (at first 1.75 Å away) moves by under 0.05 Å on average. At a charge of −1, its nearest Al (at first 1.75 Å away) moves about 0.35 Å inwards.", "These energies put the crystal 1 meV per atom above its competing phases of other formulas, which is within the functional's error, so it is taken as level with them, which narrows the chemical potentials' range or fixes them.", "At a charge of 0 the defect can capture a hole from the valence-band top, which frees 7.28 eV. The atoms then move, by 5.4 amu^½ Å in mass-weighted distance, and give 2.46 eV to phonons, so the emission peaks at 4.83 eV. Of that relaxation, 0.71 eV is the correction for the cell's size, mostly for the ions' polarisation beyond it. The motion and its forces are only those within the cell. By the forces that set off that motion, the phonons' mean energy is 55 meV, and so the Huang–Rhys factor is 45. That makes the band 0.87 eV wide at half its height in the cold, and 0.98 eV at 300 K. The two states' parabolas cross 2.4 eV up, which is the classical barrier to capture without light. Any error in HSE06's gap passes into these energies. Stiff modes rule the phonons' mean energy, so the Huang–Rhys factor is a lower bound. The hole is taken from its band's edge, though by this method it first traps itself in this crystal, by 1.97 eV, which would lower the zero-phonon line by as much. In our tests in GaN, this method's emission peaks were 0.15 to 0.9 eV too low.", "F₂ is taken as no richer than at 1000 K and 1 bar, and all else is at 0 K. With the Fermi level less than 5.45 eV above the valence-band top its energy is below zero, so it would form until it had pushed the Fermi level back.", "HSE06 often makes so wide a gap too narrow, by a few tenths of an eV or, in the widest, by over 2 eV, so levels may lie further from one edge or both than is given, and one just inside the true gap may be missed. The edges' error also passes into the formation energies of charged states, and of those with a shallow or localised carrier."]}, "run_times": {"this_property": ["Our DFT code, r²SCAN single point (30 atoms, 24 k-points): 16 s on 4 vCPUs (Intel Xeon).", "Our DFT code, HSE06 single point with band energies (30 atoms, 15 k-points, bands at 1 k-point): 95 s on 16 vCPUs (Intel Xeon).", "Our DFT code, r²SCAN single point with band energies (30 atoms, 63 k-points, bands at 4 k-points): 8 s on 16 vCPUs (AMD EPYC).", "Our DFT code, r²SCAN DFPT Γ-point phonons, permittivity and Born charges with their ground state (30 atoms, 24 k-points, further k-points of its own for the field's response): 1.7 min on 16 vCPUs (Intel Xeon).", "pydefect, finite-size charge corrections, 8 runs: 2 to 4 s each on 4 vCPUs, summing to 20 s.", "Its runs, timed or not, include those on the perfect crystal, and any on an element, but not those behind its hull of competing phases."]}}